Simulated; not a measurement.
{"formula": "(NH4)2SrFe(CN)6·2H2O", "space_group": "C2/c", "property": "spin–orbit splittings at the band edges", "method": {"name": "r²SCAN with spin–orbit coupling", "program": "dft", "known_error": "In our tests on 11 semiconductors with no atom heavier than tellurium, r²SCAN's split-off energies were typically 5% under the measured ones (in Carrier and Wei, arXiv:cond-mat/0403409), while its gaps are usually too narrow, and its spin splittings have had only one test against measurement (Sakano et al., arXiv:1205.3005)."}, "notes": ["The bands, and so the gap, were made self-consistent with spin–orbit coupling, with no atom moved.", "The crystal has an inversion, which with time reversal keeps every level twofold, so no band's spins are split.", "Coordinates of k are in the reciprocal axes of the conventional cell.", "The remaining notes are on the crystal's structure and ground state.", "The gap in r²SCAN+rVV10 is typically 20 to 30% too narrow, by our tests."], "values": {"r²SCAN_gap_without_the_coupling_eV": 4.72, "r²SCAN_gap_with_the_coupling_eV": 4.71, "valence_top_at": "zone-boundary point k = (1, 0, 0)", "conduction_bottom_at": "zone-boundary point k = (1, 0, 0)", "valence_spin_splitting_meV": 0, "valence_spin_splitting_coefficient_α_eV_Å": 0, "conduction_spin_splitting_meV": 0, "conduction_spin_splitting_coefficient_α_eV_Å": 0}, "structure": {"cell": {"a": 12.103, "b": 7.413, "c": 15.05, "beta": 106.61}, "sites": [["Sr", "4e", 0, 0.2341, 0.25], ["Fe", "4c", 0.25, 0.25, 0], ["C", "8f", 0.138, 0.0868, 0.935], ["C", "8f", 0.1543, 0.3198, 0.0726], ["C", "8f", 0.1876, 0.4335, 0.9145], ["O", "8f", 0.1913, 0.0635, 0.2538], ["N", "8f", 0.0675, 0.0159, 0.3953], ["N", "8f", 0.0984, 0.3685, 0.1201], ["N", "8f", 0.1107, 0.2423, 0.5738], ["N", "8f", 0.1549, 0.449, 0.3614], ["H", "8f", 0.0594, 0.1545, 0.5976], ["H", "8f", 0.0891, 0.2274, 0.5032], ["H", "8f", 0.0969, 0.3739, 0.5907], ["H", "8f", 0.1959, 0.2077, 0.6021], ["H", "8f", 0.2292, 0.0254, 0.7994], ["H", "8f", 0.237, 0.0644, 0.2104]], "relaxed_in": "r²SCAN+rVV10", "starting_structure": "a measured one from the Crystallography Open Database"}, "ground_state": {"method": "r²SCAN+rVV10", "program": "dft", "energy_above_hull_meV_per_atom": 127, "magnetic_order": "none"}, "notes_on_the_results": {"notes": ["Without the coupling, neither edge is a threefold level that lies clear of the other bands, so no split-off energy is given."]}, "run_times": {"this_property": ["r²SCAN single point, 2 runs (60 atoms): 13 s (18 k-points) and 18 s (60 k-points) on 16 vCPUs (AMD EPYC).", "r²SCAN single point with band energies, 2 runs (60 atoms, 18 k-points): 11 s (bands at 10 k-points) and 25 s (bands at 53 k-points) on 16 vCPUs (AMD EPYC).", "r²SCAN+SOC single point with band energies (60 atoms, 18 k-points, with a search for the band edges over many further k-points): 36 s on 16 vCPUs (AMD EPYC).", "Together these used 27 vCPU-minutes."]}}